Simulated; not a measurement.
{"material": "amorphous SiO₂/largely crystalline HfO₂ with an oxide layer of 50% B and 50% V", "family": "dipole layers between amorphous silica and largely crystalline hafnia", "design": {"dopant": "B", "codopant": "V", "share": 50}, "added_cations_1e14_per_cm2": {"B": 3.63, "V": 3.63}, "method": "Learned potentials made this structure. NEP89 quenched the two films, and PET-MAD relaxed them, and then, with every mass set to 25 u, melted the middle of the stack at 5000 K, held it at 3200 K for 4.5 ps, cooled it to 1400 K in 9 ps and then to 100 K, and relaxed it. r²SCAN at 500 eV (PAW, Γ point, dipole correction) then relaxed it for up to 12 steps, towards 0.12 eV/Å. Atoms tagged 0 stayed where the potentials put them, and those tagged 2 moved as one body. The undoped stacks' and crystalline oxides' values were calculated beforehand in the DFT code, with the same PAW files. A threshold shift is the vacuum step of a blank, which is the same stack with a layer of HfO₂, less this stack's.", "check_against_measurements": "This method missed its check: for six elements, differences between mean shifts were 0.32 V off, where 0.25 was allowed and predicting no change gives 0.44. That supports a large change's direction, and not its size. The other quantities are unchecked. No measured shift was compared for B. No measured shift was compared for V.", "limits": "There is no silicon channel, gate metal or fixed charge, and the layer was put at the interface by hand. The potentials have no explicit long-range electrostatics. PET-MAD's energies favour large dipoles more than r²SCAN's do, so it probably exaggerates differences between layers. The slab's free faces can set its gap. The melt's height is fixed by an assumed volume for each oxide, which the added thickness mostly repeats.", "note": "This is one small glass. Its step scatters from glass to glass by 0.6 to 1.2 V, depending on the layer, so only the mean of many is a prediction. A state's shares are as the DFT code divides it among the atoms, and another division would give other shares.", "zero_of_the_shifts": "The blank only adds HfO₂ to HfO₂, which should shift nothing, yet its vacuum step lies 0.26 ± 0.05 V from that of the stack with no layer, for an unknown cause. So the zero of these shifts is unsure by about that much, and those from the blank were mostly more negative than the measured ones. This layer's mean shift is negative from the blank and positive from the stack with no layer, so the calculation doesn't show which way it moves a threshold.", "threshold_shift_of_all_cells_V": {"mean": -0.164, "standard_error": 0.074, "cells": 119, "mean_from_the_stack_with_no_layer": 0.111}, "left_out_of_the_mean_because": "the gap was under 0.2 eV", "r2SCAN": {"vacuum_step_hafnia_less_silica_eV": -1.393, "slab_gap_eV": 0.026, "highest_filled_state_shares": {"Si": 0.0, "O": 0.18, "Hf": 0.04, "V": 0.77, "B": 0.0}, "lowest_empty_state_shares": {"Si": 0.0, "O": 0.22, "Hf": 0.03, "V": 0.75, "B": 0.01}, "threshold_shift_V": 0.152, "largest_force_left_eV_per_angstrom": 0.125, "dopants": {"B": {"effective_coordination_number": 2.97, "oxygen_bond_angstrom": 1.372, "share_of_its_oxygens_on_Si": 0.08, "share_of_its_oxygens_on_Hf": 0.83}, "V": {"effective_coordination_number": 3.55, "oxygen_bond_angstrom": 1.737, "share_of_its_oxygens_on_Si": 0.06, "share_of_its_oxygens_on_Hf": 0.88}}, "Si_O_Si_bridges": 44, "oxygens_on_one_Si": 8, "O_O_bonds": 1}, "structure_from_the_learned_potentials": {"cell_angstrom": [10.5, 10.5, 29.0], "elements": "Si Si O O O O Si Si O Si Si Si O O Si O O O O O Si Si Si O Si Si O O Si Si O Si O O O O O Si Si O O O O O O O O O O O Si O Si O O O Si O O O Si O O O O O O O O Si Si O O O O O Hf Hf Hf O O O Hf O O O O O Hf O Hf O Hf O O O O Hf O O Hf O Hf Hf Hf O O Hf Hf O Hf O O O O O Hf O O O O O Hf Hf Hf O Hf O Hf O O O O O O Hf O O O O O Hf O Hf O O O V O O O O O V B V V O O B O O O O O O B B", "tags": "111011101000100000101010100111110001000011100110010010100101111001100101112111111212122221212121122212221112112222121112212121122211112222221121111111111111111111111111", "positions_angstrom": [[2.101, 0.035, 12.294], [8.148, 1.044, 9.034], [1.905, 5.69, 9.405], [2.651, 1.291, 7.067], [7.672, 9.817, 16.559], [8.538, 9.718, 12.033], [4.932, 7.606, 11.983], [8.625, 1.405, 5.958], [8.988, 7.053, 11.919], [2.862, 2.906, 6.998], [1.826, 6.92, 8.351], [10.411, 3.842, 5.908], [4.787, 5.991, 12.26], [6.499, 3.457, 7.231], [7.624, 4.631, 7.275], [4.256, 3.054, 6.076], [7.015, 5.874, 6.451], [8.949, 10.359, 5.535], [6.542, 7.9, 12.359], [7.37, 8.236, 5.41], [9.528, 0.46, 11.589], [3.783, 0.12, 7.105], [1.94, 4.085, 9.482], [3.461, 9.398, 6.074], [7.955, 8.268, 11.593], [7.291, 8.768, 8.616], [8.755, 1.414, 7.601], [10.003, 4.663, 12.639], [9.936, 3.114, 13.181], [8.343, 3.895, 9.955], [2.365, 7.296, 16.095], [4.359, 5.108, 13.569], [2.096, 7.242, 5.205], [6.136, 8.044, 7.726], [7.091, 1.838, 5.472], [3.532, 3.791, 13.202], [9.135, 4.276, 6.821], [0.604, 6.722, 5.692], [6.324, 7.329, 6.262], [3.176, 3.6, 8.456], [0.43, 3.467, 9.009], [0.544, 0.122, 11.916], [7.645, 2.438, 9.731], [7.843, 4.937, 8.839], [9.776, 2.42, 5.326], [7.594, 8.102, 10.031], [1.888, 8.244, 9.288], [1.421, 3.504, 6.491], [3.222, 7.095, 7.527], [10.016, 3.851, 10.111], [3.409, 7.758, 6.049], [8.639, 8.682, 7.657], [8.682, 5.537, 12.375], [4.869, 7.239, 5.54], [4.447, 8.022, 10.467], [10.0, 7.893, 5.427], [8.78, 8.806, 6.008], [2.832, 9.837, 11.066], [7.026, 10.352, 8.864], [7.85, 4.599, 11.336], [2.382, 2.955, 12.459], [7.815, 5.651, 13.764], [1.019, 2.826, 13.353], [5.224, 0.85, 6.88], [3.758, 9.966, 8.566], [9.24, 1.912, 12.292], [2.191, 3.599, 10.992], [0.204, 5.249, 5.071], [0.657, 6.54, 7.309], [3.263, 8.999, 9.789], [5.748, 2.313, 6.359], [9.346, 0.531, 9.987], [10.15, 5.901, 17.201], [3.388, 1.973, 18.983], [7.843, 2.486, 23.923], [6.705, 2.181, 15.663], [3.454, 8.949, 14.889], [1.736, 6.162, 17.988], [4.727, 7.927, 19.842], [3.323, 6.119, 14.342], [2.141, 9.843, 13.742], [2.593, 5.99, 23.917], [10.098, 7.93, 19.813], [10.284, 2.489, 23.866], [9.647, 0.585, 15.917], [7.845, 5.984, 23.918], [2.586, 9.49, 23.921], [10.238, 7.741, 21.909], [8.989, 7.738, 23.496], [8.889, 9.624, 19.954], [6.402, 9.486, 22.396], [0.836, 2.395, 20.332], [8.99, 0.735, 23.498], [0.703, 6.096, 20.074], [7.515, 4.232, 22.107], [0.701, 8.011, 18.128], [8.64, 5.207, 19.31], [3.736, 0.737, 23.496], [4.988, 0.736, 21.912], [7.518, 0.733, 22.11], [7.416, 4.115, 15.24], [4.989, 7.735, 21.909], [3.736, 7.739, 23.493], [3.739, 4.238, 23.498], [10.022, 0.884, 19.843], [6.141, 9.52, 20.157], [7.449, 6.149, 16.231], [1.153, 5.991, 22.39], [7.455, 9.349, 18.534], [1.162, 4.159, 18.364], [6.403, 5.985, 22.395], [7.516, 7.737, 22.108], [4.988, 4.236, 21.913], [10.24, 0.737, 21.91], [0.937, 9.484, 20.212], [10.285, 5.99, 23.863], [10.329, 4.13, 19.852], [8.133, 8.207, 14.628], [6.306, 2.195, 20.259], [2.266, 7.741, 22.102], [2.268, 0.74, 22.105], [0.773, 0.55, 18.23], [6.402, 2.483, 22.396], [7.22, 2.67, 18.525], [1.15, 9.49, 22.391], [1.926, 10.04, 16.29], [4.782, 0.908, 19.823], [10.28, 9.49, 23.866], [1.153, 2.489, 22.393], [2.591, 2.49, 23.922], [3.634, 4.944, 18.615], [8.532, 0.833, 18.047], [5.859, 0.964, 17.964], [2.451, 5.001, 16.318], [5.027, 9.486, 23.864], [8.99, 4.234, 23.494], [5.033, 2.486, 23.87], [5.035, 5.99, 23.869], [7.838, 9.486, 23.929], [2.267, 4.239, 22.107], [1.478, 2.284, 16.305], [2.852, 3.284, 17.622], [10.239, 4.235, 21.908], [2.218, 9.333, 18.357], [8.909, 2.615, 19.695], [3.62, 9.741, 19.758], [2.892, 1.445, 12.361], [5.348, 1.288, 16.172], [5.404, 6.022, 19.867], [5.408, 7.901, 15.629], [4.22, 8.407, 13.165], [3.008, 7.463, 18.933], [8.145, 3.968, 17.152], [7.021, 7.136, 14.743], [8.598, 0.265, 16.742], [0.803, 0.798, 16.51], [8.589, 5.807, 17.68], [8.478, 7.604, 18.481], [5.851, 8.058, 18.032], [5.118, 8.33, 16.896], [3.996, 9.094, 17.052], [4.781, 0.117, 15.109], [5.577, 4.725, 14.557], [5.817, 4.099, 18.477], [4.161, 2.446, 16.283], [9.001, 3.235, 14.492], [4.97, 5.006, 19.024], [2.715, 6.09, 15.542]]}, "structure_after_r2SCAN": {"cell_angstrom": [10.5, 10.5, 29.0], "elements": "Si Si O O O O Si Si O Si Si Si O O Si O O O O O Si Si Si O Si Si O O Si Si O Si O O O O O Si Si O O O O O O O O O O O Si O Si O O O Si O O O Si O O O O O O O O Si Si O O O O O Hf Hf Hf O O O Hf O O O O O Hf O Hf O Hf O O O O Hf O O Hf O Hf Hf Hf O O Hf Hf O Hf O O O O O Hf O O O O O Hf Hf Hf O Hf O Hf O O O O O O Hf O O O O O Hf O Hf O O O V O O O O O V B V V O O B O O O O O O B B", "tags": "111011101000100000101010100111110001000011100110010010100101111001100101112111111212122221212121122212221112112222121112212121122211112222221121111111111111111111111111", "positions_angstrom": [[2.071, 0.04, 12.228], [8.149, 1.044, 9.042], [1.903, 5.703, 9.39], [2.651, 1.291, 7.067], [7.469, 10.08, 16.366], [8.458, 9.741, 12.016], [4.9, 7.533, 11.988], [8.625, 1.405, 5.958], [8.957, 7.061, 11.881], [2.862, 2.906, 6.998], [1.826, 6.92, 8.351], [10.411, 3.842, 5.908], [4.895, 5.908, 12.23], [6.499, 3.457, 7.231], [7.624, 4.631, 7.275], [4.256, 3.054, 6.076], [7.015, 5.874, 6.451], [8.949, 10.359, 5.535], [6.496, 7.932, 12.384], [7.37, 8.236, 5.41], [9.517, 0.439, 11.614], [3.783, 0.12, 7.105], [1.945, 4.107, 9.476], [3.461, 9.398, 6.074], [7.91, 8.274, 11.598], [7.291, 8.768, 8.616], [8.755, 1.414, 7.601], [10.029, 4.677, 12.625], [9.994, 3.142, 13.212], [8.34, 3.888, 9.95], [2.534, 7.324, 15.891], [4.471, 4.956, 13.505], [2.096, 7.242, 5.205], [6.136, 8.044, 7.726], [7.091, 1.838, 5.472], [3.714, 3.61, 13.064], [9.135, 4.276, 6.821], [0.604, 6.722, 5.692], [6.324, 7.329, 6.262], [3.176, 3.6, 8.456], [0.442, 3.459, 9.002], [0.492, -0.048, 11.929], [7.629, 2.44, 9.717], [7.843, 4.937, 8.839], [9.776, 2.42, 5.326], [7.549, 8.1, 10.034], [1.877, 8.256, 9.257], [1.421, 3.504, 6.491], [3.222, 7.095, 7.527], [10.016, 3.827, 10.094], [3.409, 7.758, 6.049], [8.639, 8.682, 7.657], [8.697, 5.539, 12.368], [4.869, 7.239, 5.54], [4.442, 7.964, 10.453], [10.0, 7.893, 5.427], [8.78, 8.806, 6.008], [2.817, 9.74, 11.077], [7.026, 10.352, 8.864], [7.875, 4.581, 11.336], [2.407, 2.972, 12.395], [7.852, 5.67, 13.75], [1.094, 2.888, 13.368], [5.224, 0.85, 6.88], [3.758, 9.966, 8.566], [9.332, 1.903, 12.329], [2.16, 3.755, 11.01], [0.204, 5.249, 5.071], [0.657, 6.54, 7.309], [3.272, 8.965, 9.781], [5.748, 2.313, 6.359], [9.344, 0.553, 10.006], [10.263, 6.022, 16.932], [3.339, 1.944, 18.932], [7.803, 2.501, 23.804], [6.819, 2.351, 16.091], [3.488, 9.04, 14.872], [1.786, 6.162, 17.959], [4.763, 7.944, 19.709], [3.352, 5.872, 14.23], [2.249, 10.064, 13.741], [2.554, 6.006, 23.798], [9.988, 7.844, 19.651], [10.245, 2.504, 23.747], [9.646, 0.562, 15.79], [7.805, 6.0, 23.799], [2.547, 9.505, 23.801], [10.199, 7.757, 21.79], [8.95, 7.753, 23.377], [8.872, 9.641, 19.85], [6.363, 9.501, 22.276], [0.787, 2.422, 20.228], [8.951, 0.75, 23.379], [0.886, 6.099, 20.02], [7.476, 4.248, 21.987], [0.747, 7.985, 18.088], [8.952, 5.756, 19.341], [3.697, 0.752, 23.377], [4.949, 0.751, 21.792], [7.478, 0.749, 21.991], [7.504, 4.208, 15.318], [4.95, 7.75, 21.79], [3.697, 7.754, 23.374], [3.7, 4.253, 23.378], [10.009, 0.908, 19.694], [6.159, 9.51, 20.093], [7.454, 6.227, 16.151], [1.114, 6.006, 22.271], [7.429, 9.498, 18.408], [1.143, 4.159, 18.249], [6.363, 6.0, 22.276], [7.477, 7.752, 21.989], [4.949, 4.251, 21.794], [10.201, 0.752, 21.791], [0.904, 9.492, 20.116], [10.246, 6.005, 23.744], [10.291, 4.193, 19.713], [8.249, 8.259, 14.571], [6.279, 2.224, 20.141], [2.227, 7.756, 21.982], [2.228, 0.755, 21.985], [0.759, 0.552, 18.112], [6.362, 2.498, 22.277], [7.188, 2.707, 18.358], [1.111, 9.506, 22.272], [1.922, 9.948, 16.261], [4.761, 0.906, 19.736], [10.241, 9.506, 23.746], [1.114, 2.504, 22.274], [2.552, 2.505, 23.802], [3.603, 4.902, 18.707], [8.574, 0.84, 17.932], [5.875, 0.808, 17.995], [2.624, 5.048, 16.344], [4.988, 9.501, 23.744], [8.95, 4.249, 23.374], [4.994, 2.501, 23.75], [4.996, 6.005, 23.75], [7.799, 9.501, 23.809], [2.228, 4.254, 21.987], [1.533, 2.29, 16.238], [2.87, 3.275, 17.57], [10.2, 4.25, 21.788], [2.173, 9.374, 18.326], [8.879, 2.706, 19.536], [3.622, 9.72, 19.715], [2.769, 1.472, 12.035], [5.484, 1.169, 16.17], [5.43, 6.027, 19.84], [5.446, 7.967, 15.535], [4.089, 8.268, 13.144], [3.113, 7.498, 18.714], [8.255, 4.146, 17.286], [7.084, 7.232, 14.657], [8.552, 0.357, 16.575], [0.833, 0.794, 16.35], [8.722, 6.008, 17.499], [8.539, 7.848, 18.12], [5.889, 8.094, 17.935], [5.175, 8.41, 16.798], [4.115, 9.266, 16.952], [4.977, 0.177, 14.921], [5.66, 4.566, 14.52], [5.796, 4.135, 18.394], [4.23, 2.249, 16.363], [9.05, 3.269, 14.518], [4.954, 5.002, 19.018], [2.846, 6.068, 15.452]]}, "run_times": ["melt and quench of 2 cells with the learned potential PET-MAD, 64 runs (168 atoms): 3,073 to 8,856 s each on 4 vCPUs (AMD EPYC, Intel Xeon).", "r²SCAN relaxation, 128 runs (168 atoms): 133 to 904 s each on 16 vCPUs (AMD EPYC, Intel Xeon).", "HSE06 single point, 4 runs (168 atoms): 426 to 1,150 s each on 16 vCPUs (AMD EPYC, Intel Xeon)."]}